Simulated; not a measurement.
{"formula": "BaV2F12", "space_group": "C2", "property": "piezoelectric response", "method": {"name": "r²SCAN+rVV10, from the Berry phases and stresses of strained cells, the Born charges and the vibrations at Γ, at 0 K, with the response to a field in r²SCAN", "program": "dft", "known_error": "In our tests of r²SCAN on three crystals like wurtzite, d₃₃ was 2 to 20% from the measured one, and a soft crystal's coefficients, or those whose electrons' and atoms' parts largely cancel, can be much further off."}, "notes": ["The coefficients are the independent ones of one domain, in Voigt's notation, with x along a and y in the plane of a and b. e is for a held strain, and d for a free crystal. Both change sign in the inverted crystal.", "The remaining notes are on the crystal's structure and ground state.", "The gap of a halide in r²SCAN+rVV10 is typically 25 to 35% too narrow, by our tests."], "caution": "Some of these results are doubtful; see the notes after them.", "structure": {"cell": {"a": 4.798, "b": 9.317, "c": 9.569, "beta": 100.89}, "sites": [["Ba", "2a", 0, 0, 0], ["V", "4c", 0.0091, 0.3045, 0.7324], ["F", "4c", 0.0845, 0.4492, 0.1508], ["F", "4c", 0.1315, 0.1642, 0.6443], ["F", "4c", 0.1946, 0.9138, 0.281], ["F", "4c", 0.2116, 0.3752, 0.4126], ["F", "4c", 0.2343, 0.2402, 0.9044], ["F", "4c", 0.2412, 0.6986, 0.787]], "relaxed_in": "r²SCAN+rVV10", "starting_structure": "a guess, made by putting other elements into another crystal's structure, and relaxing or resizing it with learned potentials"}, "values": {"largest_longitudinal_e_C_per_m2": 0.03, "largest_longitudinal_d_pC_per_N": null, "largest_shear_d_pC_per_N": null, "size_of_hydrostatic_d_pC_per_N": 0.5, "largest_longitudinal_g_mV_m_per_N": null, "largest_thickness_coupling_k2_percent": 0.1, "largest_shear_thickness_coupling_k2_percent": null, "largest_clamped_film_e31f_C_per_m2": 0.11, "largest_harvesting_figure_GPa": 0.27, "e_C_per_m2": {"e14": 0.02, "e16": 0.01, "e21": 0.01, "e22": 0.03, "e23": 0.01, "e25": -0.03, "e34": -0.02, "e36": 0.04}, "d_pC_per_N": null, "elastic_constants_GPa": {"C11": 40.3, "C12": 13.9, "C13": 11.0, "C22": 46.5, "C23": 10.6, "C33": 42.2, "C44": 0.5, "C55": 9.0, "C66": 7.7, "C15": -1.5, "C25": -0.3, "C35": -1.8, "C46": -0.4}}, "ground_state": {"method": "r²SCAN+rVV10", "program": "dft", "energy_above_hull_meV_per_atom": 0, "magnetic_order": "none"}, "notes_on_the_results": {"notes": ["Strain coefficients, for a free crystal, as calculated but too unsure to count: d₁₄ = 31.9, d₁₆ = 3.5, d₂₁ = −0.1, d₂₂ = 0.7, d₂₃ = −0.1, d₂₅ = −3.0, d₃₄ = −37.0 and d₃₆ = 3.0 pC/N.", "The longitudinal e is largest in size along b, at +0.03 C/m². Of that, −0.09 comes from the electrons with the atoms held, and +0.12 from the atoms' shifts, to which the vibration at 649 cm⁻¹ (74% F and 25% V, by kinetic energy) gives +0.21.", "A plate's most nearly longitudinal thickness vibration has a coupling k² of up to 0.1%, with the plate's normal along (x, y, z) = (0.58, 0.74, 0.33). Along it, the static permittivity with the cell held is 6.1, and the stiffness against stretching is 33 GPa. A shear thickness vibration's k² is too unsure to count as a result, since a small error in the forces would change it by more than a quarter.", "In a film that its substrate holds in the plane, the transverse coefficient e₃₁,f, which is the charge on its faces for a stretch in the plane, is up to 0.11 C/m² in size, with the film's normal along (x, y, z) = (−0.06, 0.13, 0.99). With that normal, e₃₁,f is +0.11 C/m² for a stretch along (x, y, z) = (0.26, 0.96, −0.11), against +0.02 for one across that. Of the +0.11, +0.06 comes from the electrons with the atoms held, and +0.05 from the atoms' shifts, to which the vibration at 730 cm⁻¹ (74% F and 26% V, by kinetic energy) gives +0.32. The harvesting figure e₃₁,f²/ε is up to 0.27 GPa, with the normal along (x, y, z) = (−0.05, 0.13, 0.99), where the film's relative permittivity is 5.0.", "The strain coefficients d are too unsure to count one by one, since together they would change by more than a quarter with C₁₁, C₂₂, … C₆₆ each 1 GPa stiffer and the vibrations stiffer by their likely error. Most of that change comes from the elastic constants. So stiffened, the largest longitudinal d would be 1.6 pC/N, a plate's largest voltage coefficient g would be 34.2 mV m/N and the largest shear coefficient would be 5.4 pC/N. The hydrostatic coefficient, which is the polarisation that an equal pressure on all sides gives, is less sensitive, and is 0.5 pC/N in size. For a field along the polar axis, in whichever sense gives the larger result, the least of the three principal strain coefficients is −1.4 pC/N.", "No total e here reaches 0.1 C/m², and two programs' values can differ by 0.02 C/m², so e and the figures that follow from it are rough.", "Those oversensitive figures came out as follows: the shear k² 2.2%, the largest longitudinal d 16.3 pC/N, a plate's largest g 330.1 mV m/N and the largest shear coefficient 43.5 pC/N.", "The stiffness against its softest strain is too small, or too uncertain, to tell whether the structure is mechanically stable.", "The remaining notes are on the crystal's structure and ground state.", "The crystal's relaxation began in space group P1 with 15 atoms in the primitive cell, and ended within 0.03 Å of the higher symmetry of space group C2."]}, "run_times": {"this_property": ["r²SCAN+rVV10 finite-difference Γ-point phonons with their ground state (15 atoms, 60 k-points): 3.0 min on 16 vCPUs (AMD EPYC).", "r²SCAN DFPT permittivity and Born charges with their ground state (15 atoms, 60 k-points, further k-points of its own for the field's response): 21 s on 16 vCPUs (AMD EPYC).", "r²SCAN+rVV10 single point with Berry-phase polarisation, 13 runs (15 atoms, 90 k-points): 7 to 12 s each on 16 vCPUs (AMD EPYC), summing to 2.1 min.", "Together these used 88 vCPU-minutes."]}}